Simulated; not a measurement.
{"formula": "ScPd5In4", "space_group": "P4/mmm", "property": "Bader charges", "method": {"name": "r²SCAN, with Bader's analysis of the density", "program": "our DFT code", "known_error": "In our tests on over 100 crystals, our DFT code's and VASP's mean charges of an element differed by 0.01 e in the median, and by about 0.3 e at most, in perchlorates, where our DFT code's match a calculation with all the electrons."}, "notes": ["Sites are numbered by element in the order of the structure's list, and are given only where an element's atoms differ by 0.05 e or more.", "A Bader charge is not an oxidation state: in a salt it's usually smaller, and in an alloy it also counts how the atoms share the space.", "Our own script averages the atoms' charges, and gives any maximum of the density on a bond between two like atoms of a non-metal or metalloid to those atoms.", "Electrons between the atoms, as in an electride, count as an atom's unless the density has a maximum there."], "values": {"mean_charges_e": {"Sc": 1.64, "Pd": -0.79, "In": 0.57}, "charges_of_unlike_sites_e": {"Pd1": -0.61, "Pd2": -1.05, "Pd3": -0.62, "In1": 0.54, "In2": 0.61}, "mean_basin_volumes_Å3": {"Sc": 10.4, "Pd": 19.6, "In": 16.7}}, "structure": {"cell": {"a": 3.305, "c": 16.047}, "sites": [["Sc", "1a", 0, 0, 0], ["Pd", "1d", 0.5, 0.5, 0.5], ["Pd", "2h", 0.5, 0.5, 0.0975], ["Pd", "2h", 0.5, 0.5, 0.3004], ["In", "2g", 0, 0, 0.1989], ["In", "2g", 0, 0, 0.3998]], "relaxed_in": "r²SCAN", "starting_structure": "a calculated one from the Alexandria database"}, "ground_state": {"method": "r²SCAN", "program": "our DFT code", "energy_above_hull_meV_per_atom": 42, "magnetic_order": "none"}, "run_times": {"this_property": ["Our DFT code, r²SCAN single point with Bader charges (10 atoms, 484 k-points): 28 s on 4 vCPUs (AMD EPYC)."]}}